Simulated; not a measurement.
{"formula": "La3Au4Zn7", "space_group": "C2/m", "property": "optical response and colour of a metal", "method": {"name": "r²SCAN", "program": "dft", "known_error": "In our tests on 21 metals, its reflectance near 633 nm missed the measured one by 4 percentage points in the median, but by 19 to 28 in copper, TiN and AuAl₂, and in an earlier test by 38 in VN."}, "notes": ["The spectrum is that of independent particles, without local fields or spin–orbit coupling. The free electrons' damping isn't calculated, but taken as 0.1 eV. The transitions between bands are smeared by 0.1 eV, and their lifetimes, which would smooth peaks and dips, are left out.", "A reflectance is a flat surface's at normal incidence, and the colour is that of its mirror reflection in daylight. They and ε are means over polarisations. The film is free-standing and has that mean ε, and the sunlight is AM1.5G. The sphere is far smaller than the wavelength, and a value for a range is a mean over photon energy.", "r²SCAN puts the filled d bands of Au too high, so any transitions from them begin too low, in a true metal by some tenths of an eV. r²SCAN misplaces the f levels of La, so the transitions from or to them are unreliable.", "The lowest plasmon is taken as the first energy at which ε₁ rises through zero with an ε₂ under 2, or under 5 if that zero is sharp. The strongest peak of energy loss can lie far higher. Over 8 eV ε₁ often grazes zero, so the plasmon can be many eV wide, and another zero could have counted. Its energy hasn't been tested against measurement."], "structure": {"cell": {"a": 16.184, "b": 4.518, "c": 9.216, "beta": 123.6}, "sites": [["La", "2a", 0, 0, 0], ["La", "4i", 0.2973, 0, 0.2985], ["Au", "4i", 0.1265, 0, 0.8435], ["Au", "4i", 0.3462, 0, 0.7106], ["Zn", "2c", 0, 0, 0.5], ["Zn", "4i", 0.1344, 0, 0.4225], ["Zn", "4i", 0.3341, 0, 0.9857], ["Zn", "4i", 0.4993, 0, 0.3153]], "relaxed_in": "r²SCAN", "starting_structure": "a calculated one from the Alexandria database"}, "values": {"unscreened_plasma_energy_of_free_electrons_eV": 3.41, "least_unscreened_plasma_energy_over_polarisations_eV": 2.68, "polarisation_of_plasmon_and_onset": "in the direction in which the crystal conducts best", "lowest_plasmon_eV": 12.49, "interband_onset_eV": null, "reflectance_percent": {"450 nm": 57, "550 nm": 64, "633 nm": 64, "650 nm": 64}, "permittivity_at_633_nm": {"ε1": -9.5, "ε2": 20}, "interband_ε2": {"0.5 eV": 104, "0.75 eV": 68, "1 eV": 49, "1.25 eV": 33, "1.5 eV": 26, "2 eV": 19, "3 eV": 9.0, "5 eV": 7.6}, "plasmonic_quality_−ε1/ε2_at_633_nm": 0.47, "colour_CIELAB": {"L*": 84, "a*": -2, "b*": 5, "C*": 6}, "sunlight_absorbed_by_an_opaque_piece_percent": 34, "daylight_through_a_10_nm_film_percent": 25, "width_of_hyperbolic_range_eV": 0.0, "absorption_of_a_small_sphere_in_water_um2_per_um3": {"400 to 700 nm": 20, "700 to 1350 nm": 4.4}, "mean_interband_ε2_from_800_to_2500_nm": 52}, "ground_state": {"method": "r²SCAN", "program": "dft", "energy_above_hull_meV_per_atom": 4, "magnetic_order": "none"}, "notes_on_the_results": {"notes": ["The free electrons' plasma energy is 3.41 eV (4.3 along b, 3.1 at 59° from a and 2.7 at 25° from c). The plasmon is given for light polarised in the direction in which the crystal conducts best. That polarisation's ε₁ first rises through zero at 4.53 eV, but with an ε₂ of 6.4 that is too damped to count as a plasmon. The lowest zero that is sharp, or has little loss, is the plasmon at 12.49 eV.", "For light polarised in the direction in which the crystal conducts best, the ε₂ of the transitions between bands is already over 1 at 0.3 eV, the lowest energy that is looked at, so no onset is given. A clear window, in which it stays under 1 just above the plasmon, is looked for only where the plasmon lies under 5 eV.", "At 633 nm, depending on the polarisation, the reflectance runs from 60 to 69%, a contrast of 10 points by the unrounded values.", "The absorption of a small sphere of it in water has no strong, clear peak between 0.5 and 5 eV, but rises to 63 μm² per μm³ by 5 eV. The sphere's plasmon needs ε₁ near −3.5 and a small ε₂.", "From 4.54 eV to 4.88 eV, ε₁ is negative for one polarisation and positive for another, and that is the widest of several such stretches. But to count as hyperbolic it has to be larger in size than ε₂ in both, and no such range is 0.05 eV wide. Within that stretch it comes nearest at 4.72 eV, where ε is −1.2 + 6.9i at 58° from a and 0.69 + 7.1i along b."]}, "run_times": {"this_property": ["r²SCAN single point with independent-particle optics (14 atoms, 240 k-points, 216 bands, k·p interpolation between the k-points): 2.4 min on 16 vCPUs (Intel Xeon)."]}}